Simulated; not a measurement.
{"formula": "HgCd2O2Cl2", "space_group": "C2/m", "property": "orbital make-up of the electronic states", "method": {"name": "r²SCAN, with Löwdin's projections of the states", "program": "our DFT code", "known_error": "In our tests on 61 crystals, our DFT code and VASP agreed within 0.05 eV on a centre and 1 point on a share nine times in ten, but another choice of orbitals often changes a share by 10 to 60% of itself, and typically moves a centre by 0.1 eV, or by 0.3 for an early metal's d and 0.7 for a metal's p."}, "notes": ["Our DFT code projects the states on free atoms' orbitals, made orthogonal by Löwdin's method, and our own script averages over energy, so counts and shares are approximate.", "A shell's centre is the mean energy of the middle 80% of its filled states, over all its element's atoms, and its marks are the means around their 10% and 90% points. Its count includes its share of the bonds, so a formally empty shell has one too.", "What a shell has below the lowest energy that is counted, as in the 2s bands of N, O and F, is left out, so its count can be short.", "In our tests against measurement (in arXiv:1505.05245 and arXiv:2007.11150), r²SCAN put the d states of Zn and Cd 1.6 to 3.2 eV too high.", "Energies are from the valence-band top, and states are counted down to −12 eV, or −17 for Hg 5d and Cd 4d. A shell may have gaps between its marks, so its centre is a mean and needn't be a level. Weight in a distant band can pull a mark far out, and the centre too.", "The shares of the highest filled and the lowest empty state are means over any states that are degenerate with them. Those within 0.3 eV can differ, since a flatter band nearby can outweigh that state.", "These states are calculated without spin–orbit coupling, which would split Hg 5d.", "The remaining notes are on the crystal's structure and ground state.", "The gap of an oxide of Zn, Cd, In or tetravalent Sn in r²SCAN is often half the real one."], "caution": "Some of these results are doubtful; see the notes after them.", "values": {"filled_shells": {"Hg 5d": {"electrons_per_atom": 9.7, "centre_eV": -5.51, "lower_mark_eV": -6.5, "upper_mark_eV": -3.9}, "Cd 4d": {"electrons_per_atom": 10.0, "centre_eV": -6.52, "lower_mark_eV": -7.0, "upper_mark_eV": -5.3}, "O 2p": {"electrons_per_atom": 5.2, "centre_eV": -2.0, "lower_mark_eV": -6.1, "upper_mark_eV": -0.3}, "Cl 3p": {"electrons_per_atom": 5.7, "centre_eV": -2.12, "lower_mark_eV": -4.0, "upper_mark_eV": -0.7}}, "shares_within_0.3_eV_of_the_valence_band_top_percent": {"O 2p": 64, "Cl 3p": 22, "Cd 4d": 7, "Hg 5d": 5, "the rest": 2}, "shares_within_0.3_eV_of_the_conduction_band_bottom_percent": {"O 2p": 12, "Hg 5d": 9, "Cl 3p": 5, "the rest": 74}, "shares_of_the_highest_filled_state_percent": {"O 2p": 78, "Cl 3p": 9, "Cd 4d": 7, "Hg 5d": 6, "the rest": 1}, "shares_of_the_lowest_empty_state_percent": {"Hg 5d": 10, "O 2p": 10, "Cl 3p": 4, "the rest": 77}}, "structure": {"cell": {"a": 12.796, "b": 3.659, "c": 6.335, "beta": 111.12}, "sites": [["Hg", "2a", 0, 0, 0], ["Cd", "4i", 0.2417, 0, 0.7693], ["O", "4i", 0.1625, 0, 0.036], ["Cl", "4i", 0.3772, 0, 0.5284]], "relaxed_in": "r²SCAN", "starting_structure": "a calculated one from the Alexandria database"}, "ground_state": {"method": "r²SCAN", "program": "our DFT code", "energy_above_hull_meV_per_atom": 0, "magnetic_order": "none"}, "notes_on_the_results": {"notes": ["The rest of the states lies in shells that aren't named, such as most elements' outer s, or in no orbital, as between the atoms. At the conduction-band bottom it is so large that the named shells are a poor description. Most metals' empty p shells aren't projected on, so their neighbours' counts and shares take in part of that weight."]}, "run_times": {"this_property": ["Our DFT code, r²SCAN single point with density of states (7 atoms, 245 k-points, 2,560-point k-mesh for the density of states): 12 s on 16 vCPUs (AMD EPYC)."]}}